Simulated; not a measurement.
{"formula": "Mg2FeTa2O8", "space_group": "C2/c", "property": "infrared spectrum", "method": {"name": "r²SCAN+U (U = 2.5 eV on Fe), from the harmonic vibrations at Γ and the Born charges, with those charges from Berry phases, and with the electronic permittivity in HSE06", "program": "dft", "known_error": "In our tests of r²SCAN on 200 measured infrared and Raman lines of 41 crystals, half of the frequencies were within 1.6% and nine in ten within 7%, soft ones worst, but no intensity was compared with a measurement; none of those tests was on a magnet."}, "notes": ["In our tests HSE06's electronic permittivity was 5% below the measured one in MnO, and 7 to 25% below PBEsol+U's in four oxides.", "By symmetry, the optical modes are 19Ag + 20Bg, seen in Raman spectra alone; and 18Au + 18Bu, seen in infrared spectra alone.", "Only a few kinds of bond are examined in naming a mode's motion, so it may also stretch others.", "The lines are at their harmonic, transverse frequencies. Stability away from Γ wasn't calculated. Intensities are areas, averaged over directions and for a mole of the formula as it's written. A relative one has the largest as 100, and is null where symmetry forbids the line. Brackets give the direction of the field that is absorbed. Only the main shares of the kinetic energy are given.", "The values leave out spin–orbit coupling.", "The remaining notes are on the crystal's structure and ground state.", "In our tests on oxides, the gap in r²SCAN with a U missed measured ones by 0.5 eV on average, and was about as often too wide as too narrow.", "r²SCAN+U can choose the wrong magnetic order, or give one to a crystal that really has none."], "caution": "Some of these results are doubtful; see the notes after them.", "structure": {"cell": {"a": 19.076, "b": 5.981, "c": 5.134, "beta": 89.41}, "sites": [["Mg", "8f", 0.2284, 0.1411, 0.2539], ["Fe", "4e", 0, 0.1509, 0.25], ["Ta", "8f", 0.1169, 0.3348, 0.7603], ["O", "8f", 0.0599, 0.1277, 0.9188], ["O", "8f", 0.0726, 0.3923, 0.427], ["O", "8f", 0.1874, 0.3967, 0.0471], ["O", "8f", 0.1914, 0.146, 0.6198]], "relaxed_in": "r²SCAN+U (U = 2.5 eV on Fe)", "starting_structure": "a calculated one from the Materials Project"}, "values": {"infrared_active_lines": 36, "strongest_line_cm-1": 474, "its_intensity_km_per_mol": 1445, "total_intensity_km_per_mol": 11569, "highest_polar_longitudinal_frequency_cm-1": 862, "lines": [{"frequency_cm-1": 78, "symmetry": "Ag", "relative_intensity": null, "raman_active": true, "kinetic_energy": "Ta 83%"}, {"frequency_cm-1": 83, "symmetry": "Bg", "relative_intensity": null, "raman_active": true, "kinetic_energy": "Ta 80%, O 15%"}, {"frequency_cm-1": 95, "symmetry": "Au (∥ b)", "relative_intensity": 0, "raman_active": false, "kinetic_energy": "Ta 68%, Mg 16%"}, {"frequency_cm-1": 117, "symmetry": "Bg", "relative_intensity": null, "raman_active": true, "kinetic_energy": "Ta 81%"}, {"frequency_cm-1": 120, "symmetry": "Bu (⊥ b)", "relative_intensity": 3, "raman_active": false, "kinetic_energy": "Ta 43%, O 28%, Fe 17%"}, {"frequency_cm-1": 128, "symmetry": "Ag", "relative_intensity": null, "raman_active": true, "kinetic_energy": "Ta 66%, Fe 20%"}, {"frequency_cm-1": 156, "symmetry": "Bu (⊥ b)", "relative_intensity": 5, "raman_active": false, "kinetic_energy": "Fe 51%, Ta 31%, O 15%"}, {"frequency_cm-1": 156, "symmetry": "Bg", "relative_intensity": null, "raman_active": true, "kinetic_energy": "Fe 75%, Ta 17%"}, {"frequency_cm-1": 157, "symmetry": "Au (∥ b)", "relative_intensity": 4, "raman_active": false, "kinetic_energy": "O 38%, Fe 29%, Mg 20%"}, {"frequency_cm-1": 158, "symmetry": "Ag", "relative_intensity": null, "raman_active": true, "kinetic_energy": "Ta 78%, O 17%"}, {"frequency_cm-1": 173, "symmetry": "Bu (⊥ b)", "relative_intensity": 3, "raman_active": false, "kinetic_energy": "Ta 31%, Mg 30%, O 27%"}, {"frequency_cm-1": 176, "symmetry": "Bg", "relative_intensity": null, "raman_active": true, "kinetic_energy": "Ta 49%, Fe 28%, O 16%"}, {"frequency_cm-1": 188, "symmetry": "Au (∥ b)", "relative_intensity": 2, "raman_active": false, "kinetic_energy": "Ta 50%, Fe 35%"}, {"frequency_cm-1": 193, "symmetry": "Bu (⊥ b)", "relative_intensity": 13, "raman_active": false, "kinetic_energy": "O 47%, Fe 39%"}, {"frequency_cm-1": 196, "symmetry": "Bg", "relative_intensity": null, "raman_active": true, "kinetic_energy": "O 57%, Fe 18%, Mg 15%"}, {"frequency_cm-1": 201, "symmetry": "Ag", "relative_intensity": null, "raman_active": true, "kinetic_energy": "Fe 69%, Ta 15%"}, {"frequency_cm-1": 207, "symmetry": "Ag", "relative_intensity": null, "raman_active": true, "kinetic_energy": "Mg 71%, O 17%"}, {"frequency_cm-1": 213, "symmetry": "Au (∥ b)", "relative_intensity": 3, "raman_active": false, "kinetic_energy": "Ta 49%, Mg 22%, Fe 15%"}, {"frequency_cm-1": 233, "symmetry": "Bu (⊥ b)", "relative_intensity": 47, "raman_active": false, "kinetic_energy": "O 69%"}, {"frequency_cm-1": 235, "symmetry": "Bg", "relative_intensity": null, "raman_active": true, "kinetic_energy": "Mg 46%, O 27%, Ta 17%"}, {"frequency_cm-1": 239, "symmetry": "Au (∥ b)", "relative_intensity": 9, "raman_active": false, "kinetic_energy": "O 69%, Mg 18%"}, {"frequency_cm-1": 247, "symmetry": "Au (∥ b)", "relative_intensity": 8, "raman_active": false, "kinetic_energy": "Mg 56%, O 31%"}, {"frequency_cm-1": 255, "symmetry": "Ag", "relative_intensity": null, "raman_active": true, "kinetic_energy": "O 90%"}, {"frequency_cm-1": 256, "symmetry": "Bu (⊥ b)", "relative_intensity": 45, "raman_active": false, "kinetic_energy": "O 70%"}, {"frequency_cm-1": 259, "symmetry": "Bg", "relative_intensity": null, "raman_active": true, "kinetic_energy": "O 50%, Fe 36%"}, {"frequency_cm-1": 279, "symmetry": "Ag", "relative_intensity": null, "raman_active": true, "kinetic_energy": "O 64%, Mg 29%"}, {"frequency_cm-1": 282, "symmetry": "Bu (⊥ b)", "relative_intensity": 17, "raman_active": false, "kinetic_energy": "O 64%, Mg 22%"}, {"frequency_cm-1": 284, "symmetry": "Bg", "relative_intensity": null, "raman_active": true, "kinetic_energy": "O 83%"}, {"frequency_cm-1": 288, "symmetry": "Au (∥ b)", "relative_intensity": 5, "raman_active": false, "kinetic_energy": "O 96%"}, {"frequency_cm-1": 291, "symmetry": "Ag", "relative_intensity": null, "raman_active": true, "kinetic_energy": "O 62%, Mg 36%"}, {"frequency_cm-1": 314, "symmetry": "Bu (⊥ b)", "relative_intensity": 24, "raman_active": false, "kinetic_energy": "O 70%, Mg 28%"}, {"frequency_cm-1": 316, "symmetry": "Ag", "relative_intensity": null, "raman_active": true, "kinetic_energy": "O 90%"}, {"frequency_cm-1": 319, "symmetry": "Au (∥ b)", "relative_intensity": 0, "raman_active": false, "kinetic_energy": "Mg 59%, O 35%"}, {"frequency_cm-1": 337, "symmetry": "Au (∥ b)", "relative_intensity": 0, "raman_active": false, "kinetic_energy": "O 72%, Mg 25%"}, {"frequency_cm-1": 341, "symmetry": "Bg", "relative_intensity": null, "raman_active": true, "kinetic_energy": "O 70%, Mg 23%"}, {"frequency_cm-1": 342, "symmetry": "Ag", "relative_intensity": null, "raman_active": true, "kinetic_energy": "O 80%"}, {"frequency_cm-1": 347, "symmetry": "Bu (⊥ b)", "relative_intensity": 55, "raman_active": false, "kinetic_energy": "O 75%, Fe 16%"}, {"frequency_cm-1": 353, "symmetry": "Bg", "relative_intensity": null, "raman_active": true, "kinetic_energy": "O 67%"}, {"frequency_cm-1": 357, "symmetry": "Ag", "relative_intensity": null, "raman_active": true, "kinetic_energy": "Mg 77%, O 22%"}, {"frequency_cm-1": 369, "symmetry": "Bu (⊥ b)", "relative_intensity": 2, "raman_active": false, "kinetic_energy": "Mg 44%, O 38%"}, {"frequency_cm-1": 379, "symmetry": "Au (∥ b)", "relative_intensity": 28, "raman_active": false, "kinetic_energy": "O 68%, Mg 30%"}, {"frequency_cm-1": 381, "symmetry": "Bg", "relative_intensity": null, "raman_active": true, "kinetic_energy": "O 62%, Mg 30%"}, {"frequency_cm-1": 393, "symmetry": "Au (∥ b)", "relative_intensity": 28, "raman_active": false, "kinetic_energy": "O 86%"}, {"frequency_cm-1": 416, "symmetry": "Bg", "relative_intensity": null, "raman_active": true, "kinetic_energy": "O 59%, Mg 37%"}, {"frequency_cm-1": 419, "symmetry": "Ag", "relative_intensity": null, "raman_active": true, "kinetic_energy": "O 80%, Mg 18%"}, {"frequency_cm-1": 426, "symmetry": "Ag", "relative_intensity": null, "raman_active": true, "kinetic_energy": "O 93%"}, {"frequency_cm-1": 444, "symmetry": "Au (∥ b)", "relative_intensity": 16, "raman_active": false, "kinetic_energy": "O 96%"}, {"frequency_cm-1": 446, "symmetry": "Bu (⊥ b)", "relative_intensity": 44, "raman_active": false, "kinetic_energy": "O 67%, Mg 29%"}, {"frequency_cm-1": 462, "symmetry": "Bg", "relative_intensity": null, "raman_active": true, "kinetic_energy": "Mg 59%, O 40%"}, {"frequency_cm-1": 474, "symmetry": "Bu (⊥ b)", "relative_intensity": 100, "raman_active": false, "kinetic_energy": "O 72%, Mg 21%"}, {"frequency_cm-1": 474, "symmetry": "Bg", "relative_intensity": null, "raman_active": true, "kinetic_energy": "O 74%, Mg 22%"}, {"frequency_cm-1": 491, "symmetry": "Au (∥ b)", "relative_intensity": 28, "raman_active": false, "kinetic_energy": "O 74%, Mg 26%"}, {"frequency_cm-1": 496, "symmetry": "Bu (⊥ b)", "relative_intensity": 5, "raman_active": false, "kinetic_energy": "Mg 50%, O 48%"}, {"frequency_cm-1": 506, "symmetry": "Bg", "relative_intensity": null, "raman_active": true, "kinetic_energy": "O 98%", "motion": "stretches Ta–O"}, {"frequency_cm-1": 517, "symmetry": "Ag", "relative_intensity": null, "raman_active": true, "kinetic_energy": "O 94%", "motion": "stretches Ta–O"}, {"frequency_cm-1": 528, "symmetry": "Bu (⊥ b)", "relative_intensity": 34, "raman_active": false, "kinetic_energy": "O 97%", "motion": "stretches Ta–O"}, {"frequency_cm-1": 531, "symmetry": "Ag", "relative_intensity": null, "raman_active": true, "kinetic_energy": "O 86%", "motion": "stretches Ta–O"}, {"frequency_cm-1": 538, "symmetry": "Bu (⊥ b)", "relative_intensity": 24, "raman_active": false, "kinetic_energy": "O 88%"}, {"frequency_cm-1": 540, "symmetry": "Bg", "relative_intensity": null, "raman_active": true, "kinetic_energy": "O 77%, Mg 21%"}, {"frequency_cm-1": 541, "symmetry": "Ag", "relative_intensity": null, "raman_active": true, "kinetic_energy": "O 89%"}, {"frequency_cm-1": 544, "symmetry": "Au (∥ b)", "relative_intensity": 15, "raman_active": false, "kinetic_energy": "O 98%", "motion": "stretches Ta–O"}, {"frequency_cm-1": 598, "symmetry": "Au (∥ b)", "relative_intensity": 46, "raman_active": false, "kinetic_energy": "O 95%", "motion": "stretches Ta–O"}, {"frequency_cm-1": 601, "symmetry": "Bg", "relative_intensity": null, "raman_active": true, "kinetic_energy": "O 96%", "motion": "stretches Ta–O"}, {"frequency_cm-1": 606, "symmetry": "Bg", "relative_intensity": null, "raman_active": true, "kinetic_energy": "O 97%", "motion": "stretches Ta–O"}, {"frequency_cm-1": 608, "symmetry": "Ag", "relative_intensity": null, "raman_active": true, "kinetic_energy": "O 95%", "motion": "stretches Ta–O"}, {"frequency_cm-1": 611, "symmetry": "Bu (⊥ b)", "relative_intensity": 32, "raman_active": false, "kinetic_energy": "O 94%", "motion": "stretches Ta–O"}, {"frequency_cm-1": 615, "symmetry": "Au (∥ b)", "relative_intensity": 21, "raman_active": false, "kinetic_energy": "O 95%", "motion": "stretches Ta–O"}, {"frequency_cm-1": 679, "symmetry": "Au (∥ b)", "relative_intensity": 13, "raman_active": false, "kinetic_energy": "O 92%", "motion": "stretches Ta–O"}, {"frequency_cm-1": 681, "symmetry": "Bu (⊥ b)", "relative_intensity": 94, "raman_active": false, "kinetic_energy": "O 96%", "motion": "stretches Ta–O"}, {"frequency_cm-1": 704, "symmetry": "Bg", "relative_intensity": null, "raman_active": true, "kinetic_energy": "O 94%", "motion": "stretches Ta–O"}, {"frequency_cm-1": 764, "symmetry": "Ag", "relative_intensity": null, "raman_active": true, "kinetic_energy": "O 94%", "motion": "stretches Ta–O"}, {"frequency_cm-1": 803, "symmetry": "Au (∥ b)", "relative_intensity": 18, "raman_active": false, "kinetic_energy": "O 99%", "motion": "stretches Ta–O"}, {"frequency_cm-1": 818, "symmetry": "Bg", "relative_intensity": null, "raman_active": true, "kinetic_energy": "O 98%", "motion": "stretches Ta–O"}, {"frequency_cm-1": 820, "symmetry": "Bu (⊥ b)", "relative_intensity": 9, "raman_active": false, "kinetic_energy": "O 93%", "motion": "stretches Ta–O"}, {"frequency_cm-1": 852, "symmetry": "Ag", "relative_intensity": null, "raman_active": true, "kinetic_energy": "O 94%", "motion": "stretches Ta–O"}]}, "ground_state": {"method": "r²SCAN+U", "program": "dft", "energy_above_hull_meV_per_atom": 12, "magnetic_order": "ferromagnetic", "kind_of_order_is_decided_in_this_method": false}, "notes_on_the_results": {"notes": ["The second strongest line, at 681 cm⁻¹, is 94% as strong as the strongest, so a small error could make them change places.", "The Born charges, as means over directions and each element's atoms, are 2.25 for Mg, 2.60 for Fe, 5.47 for Ta and −2.25 for O. A line's dipole needn't follow from the mean Born charges, since their principal values run from −3.93 to −1.01 for O.", "The remaining notes are on the crystal's structure and ground state.", "The lowest calculated mixture of competing phases rests on the fitted energy of Fe, with which that metal's compounds are usually off by 0.1 eV for each of its atoms, and seldom by over 0.3. Alloys and other metal-rich compounds of Fe are left out in r²SCAN+U, and one of them might lower the mixture.", "The magnetic order is undecided, since the lowest states are too close to rank with confidence.", "The gap depends on the order: in r²SCAN+U and on the same k-points, another state, with opposed spins and no net moment, has a gap that is 0.09 eV wider."]}, "run_times": {"this_property": ["r²SCAN+U finite-difference Γ-point phonons with their ground state (26 atoms, 48 k-points, spin-polarised): 14 min on 16 vCPUs (AMD EPYC).", "r²SCAN+U single point with Berry-phase polarisation, 40 runs (26 atoms, 150 k-points, spin-polarised): 31 s to 1.9 min each on 16 vCPUs (AMD EPYC), summing to 55 min.", "HSE06 single point (26 atoms, 18 k-points, spin-polarised): 4.5 min on 16 vCPUs (AMD EPYC).", "HSE06 DFPT permittivity and Born charges with their ground state (26 atoms, 18 k-points, further k-points of its own for the field's response, spin-polarised): 5.6 min on 32 vCPUs (AMD EPYC).", "Together these used 23 vCPU-hours."]}}